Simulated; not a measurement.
{"formula": "Fe2Co", "space_group": "Cmcm", "property": "magnetic moments under pressure", "method": {"name": "r²SCAN, from cells of slightly less and more volume with the shape and atoms relaxed, at 0 K", "program": "dft", "known_error": "In our tests of r²SCAN on three strongly magnetic metals, the net moment's fall with pressure was within 12% of the measured one in two of them, but three times too small in YFe₂, and in 29 crystals whose d ln m/d ln V was 1 or more, another meta-GGA found no magnetic order in half, and typically differed by a factor of two in the rest."}, "notes": ["The remaining notes are on the crystal's structure and ground state.", "r²SCAN can give a metal moments that are too large, or that the real one lacks, and can choose the wrong order."], "values": {"log_moment_slope_with_log_volume": 0.4, "hydrostatic_bulk_modulus_GPa": 196}, "structure": {"cell": {"a": 2.832, "b": 12.143, "c": 4.01}, "sites": [["Fe", "4c", 0, 0.0824, 0.25], ["Fe", "4c", 0, 0.753, 0.25], ["Co", "4c", 0, 0.4173, 0.25]], "relaxed_in": "r²SCAN", "starting_structure": "a calculated one from the Alexandria database"}, "ground_state": {"method": "r²SCAN", "program": "dft", "energy_above_hull_meV_per_atom": 0, "magnetic_order": "ferromagnetic"}, "notes_on_the_results": {"notes": ["With 2% less and more volume (steps of 0.02 in ln V), and the shape and atoms relaxed, in the same magnetic order, the pressure changes by +4.08 and −3.78 GPa, which is a bulk modulus of 196 GPa. Each 1% of volume changes a by 0.34%, b by 0.35% and c by 0.30%.", "The integral of the spin density's size, which is 2.75 μB per atom, changes by −0.84% when squeezed and by +0.76% when stretched, so d ln m/d ln V is 0.40. The net moment changes by −0.044 and +0.036 μB per formula unit."]}, "run_times": {"this_property": ["r²SCAN relaxation in a fixed cell, 8 runs (6 atoms, 1,296 k-points, spin-polarised): from 9 s (1 step) to 35 s (3 steps) on 16 vCPUs, summing to 2.8 min."]}}